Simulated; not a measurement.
{"series": "CH3C(C)C* → CH2C(C)C* + H*, on the clean faces of conductors", "what_changes": "the face", "about": "These values are gathered from the members' own records, and the series may have further members that aren't given here. A pair of members is compared in the methods that have both. The methods disagree on it if two put it in opposite orders, each by more than any stated margin, and it's otherwise too close to tell if one is within that margin. Signs are counted likewise. A percentage is null where the mean size is within the margin. Agreement between methods doesn't show that they're right.", "quantities": [{"quantity": "the reaction's energy, in eV", "methods_and_checks": ["Plane-wave PAW DFT. rev-vdW-DF2 made the structures and vibrations, from starts that learned potentials proposed, and r²SCAN+rVV10, optB88-vdW and RPBE are single points on those structures. optB88-vdW is close kin to rev-vdW-DF2, so their agreement shows little, and RPBE has no dispersion, so it binds large fragments too weakly. A star marks what is adsorbed. Each fragment is alone in its cell on a clean face, where a film that grows is crowded and rough. Energies are electronic, with no zero-point energy unless they say so. Against 9 binding energies of H, O and small molecules on Ru, Rh and Ir, derived from measurements, the mean absolute error was 0.33 eV (29% of the mean size) in rev-vdW-DF2, 0.49 (43%) in r²SCAN+rVV10, 0.33 (29%) in optB88-vdW and 0.29 (25%) in RPBE. In rev-vdW-DF2, all of them were too strong. RPBE's error is mostly that of NH₃ and two alkanes, which it binds too weakly or not at all. In rev-vdW-DF2, 7 differences between them of over 0.2 eV (0.61 on average) were 25% off, and 100% had the right sign. So rev-vdW-DF2 missed our pass mark (0.2 eV and 25%, with differences under 50% off and 85% right in sign). Trends between faces are barely tested. No measured case had a halogen, a precursor or a large ligand, or was on Mo or a compound."], "members": [{"member": "Ni(111)", "rev-vdW-DF2": 0.69, "r²SCAN+rVV10": 0.79, "optB88-vdW": 0.71, "RPBE": 0.7}, {"member": "Ru(10-15)", "rev-vdW-DF2": -0.17, "r²SCAN+rVV10": -0.25, "optB88-vdW": -0.05, "RPBE": 0.03}], "agreement": {"margin": 0.05, "all methods but RPBE": {"on_each_member's_sign": {"agree": 1, "disagree": 0, "too_close_to_tell": 1}, "on_each_pair's_order": {"agree": 1, "disagree": 0}}, "all methods": {"on_each_member's_sign": {"agree": 1, "disagree": 0, "too_close_to_tell": 1}, "on_each_pair's_order": {"agree": 1, "disagree": 0}}, "r²SCAN+rVV10 against rev-vdW-DF2": {"on_each_member's_sign": {"agree": 2, "disagree": 0}, "on_each_pair's_order": {"agree": 1, "disagree": 0}, "mean_difference": 0.01, "mean_absolute_difference_as_percent_of_the_mean_size": 20.9, "mean_absolute_difference_in_changes_between_members_as_percent_of_their_mean_size": 20.9}, "optB88-vdW against rev-vdW-DF2": {"on_each_member's_sign": {"agree": 1, "disagree": 0, "too_close_to_tell": 1}, "on_each_pair's_order": {"agree": 1, "disagree": 0}, "mean_difference": 0.07, "mean_absolute_difference_as_percent_of_the_mean_size": 16.3, "mean_absolute_difference_in_changes_between_members_as_percent_of_their_mean_size": 11.6}, "RPBE against rev-vdW-DF2": {"on_each_member's_sign": {"agree": 1, "disagree": 0, "too_close_to_tell": 1}, "on_each_pair's_order": {"agree": 1, "disagree": 0}, "mean_difference": 0.105, "mean_absolute_difference_as_percent_of_the_mean_size": 24.4, "mean_absolute_difference_in_changes_between_members_as_percent_of_their_mean_size": 22.1}}}, {"quantity": "the barrier, as the rise from the reactants to the highest of them, the top and the products, in eV", "methods_and_checks": ["Plane-wave PAW DFT. rev-vdW-DF2 made the structures and vibrations, from starts that learned potentials proposed, and r²SCAN+rVV10, optB88-vdW and RPBE are single points on those structures. optB88-vdW is close kin to rev-vdW-DF2, so their agreement shows little, and RPBE has no dispersion, so it binds large fragments too weakly. A star marks what is adsorbed. Each fragment is alone in its cell on a clean face, where a film that grows is crowded and rough. Energies are electronic, with no zero-point energy unless they say so. Against 15 barriers of small molecules on Ru, Rh, Ir and NiAl, derived from measurements (three are those of functionals that match molecular beams, one of them RPBE), the mean absolute error was 0.41 eV (46% of the mean size) in rev-vdW-DF2, 0.50 (55%) in r²SCAN+rVV10, 0.35 (39%) in optB88-vdW and 0.16 (18%) in RPBE. On average rev-vdW-DF2 put the 7 from the gas 0.56 eV (77%) too low, the 5 splittings on the surface 0.29 eV (31%) too low and the 3 recombinations 0.28 eV (22%) too high. In rev-vdW-DF2, 29 differences between them of over 0.2 eV (0.87 on average) were 58% off, and 86% had the right sign. So rev-vdW-DF2 missed our pass mark (0.2 eV and 25%, with differences under 50% off and 85% right in sign). RPBE met it. Trends between faces are barely tested. No measured case had a halogen, a precursor or a large ligand, or was on Mo or a silicide."], "members": [{"member": "Ni(111)", "rev-vdW-DF2": 1.32, "r²SCAN+rVV10": 1.41, "optB88-vdW": 1.41, "RPBE": 1.55}, {"member": "Ru(10-15)", "rev-vdW-DF2": 0.53, "r²SCAN+rVV10": 0.52, "optB88-vdW": 0.68, "RPBE": 0.73}], "agreement": {"margin": 0.05, "all methods but RPBE": {"on_each_member's_sign": {"agree": 2, "disagree": 0}, "on_each_pair's_order": {"agree": 1, "disagree": 0}}, "all methods": {"on_each_member's_sign": {"agree": 2, "disagree": 0}, "on_each_pair's_order": {"agree": 1, "disagree": 0}}, "r²SCAN+rVV10 against rev-vdW-DF2": {"on_each_member's_sign": {"agree": 2, "disagree": 0}, "on_each_pair's_order": {"agree": 1, "disagree": 0}, "mean_difference": 0.04, "mean_absolute_difference_as_percent_of_the_mean_size": 5.4, "mean_absolute_difference_in_changes_between_members_as_percent_of_their_mean_size": 12.7}, "optB88-vdW against rev-vdW-DF2": {"on_each_member's_sign": {"agree": 2, "disagree": 0}, "on_each_pair's_order": {"agree": 1, "disagree": 0}, "mean_difference": 0.12, "mean_absolute_difference_as_percent_of_the_mean_size": 13.0, "mean_absolute_difference_in_changes_between_members_as_percent_of_their_mean_size": 7.6}, "RPBE against rev-vdW-DF2": {"on_each_member's_sign": {"agree": 2, "disagree": 0}, "on_each_pair's_order": {"agree": 1, "disagree": 0}, "mean_difference": 0.215, "mean_absolute_difference_as_percent_of_the_mean_size": 23.2, "mean_absolute_difference_in_changes_between_members_as_percent_of_their_mean_size": 3.8}}}]}